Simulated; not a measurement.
{"reaction": "TeEt2 → TeHEt + C2H4", "what": "β-Hydride elimination from Et in diethyltellurium, in the gas", "ligands": {"Et": "ethyl"}, "about": "Each species is calculated as one uncharged molecule in vacuum, in its lowest form found, whatever its form in a real solid, liquid or vapour. Molecules are chosen to fill series, and some have never been made.", "series": ["β-Hydride elimination from Et in MEt2, in the gas", "β-Hydride elimination from X in TeX2, in the gas"], "method": {"program": "The DFT code, in Gaussian basis sets, with all electrons and scalar relativity (X2C).", "structures": "Shapes, conformers and spins were searched with the learned potential OrbMol-v2. The lowest few of each spin were then relaxed in PBE0-D3(BJ), which also gave the harmonic vibrations. That used x2c-TZVPPall on C and H, and the energies' basis on other atoms.", "energies": "Single points on those structures, each with a search for lower electronic states, in x2c-TZVPPall (quadruple zeta from K on) with added diffuse functions, and with no counterpoise correction. Open shells are unrestricted, and so is a singlet where that lowers it. Each species has the spin that is lowest in ωB97M-V, which is the main method. ωB97M(2) is a double hybrid.", "CCSD(T)": "On restricted Hartree–Fock orbitals, in x2c-TZVPPall, plus MP2's change on going to x2c-QZVPPall with added diffuse functions. Hf to Hg instead have cc-pwCVTZ-PP and cc-pwCVQZ-PP, with core potentials. The valence is correlated, with any shells just under it, and the rest is frozen. It isn't extrapolated to a complete basis.", "thermal_terms": "An ideal gas at 1 bar, of rigid rotors with PBE0-D3(BJ)'s unscaled harmonic vibrations. The entropy of modes under about 100 cm⁻¹ is damped by Grimme's formula. Only one conformer counts, so entropies and free energies of floppy molecules are rough. All the methods share these terms, and the spin–orbit shift.", "charges_and_bond_orders": "Intrinsic charges and spin populations come from the DFT code's own form of intrinsic atomic orbitals, and bond orders are Wiberg–Mayer indices in similar orbitals.", "spin_orbit_coupling": "Its shift is that of self-consistent two-component PBE0, in a triple-zeta basis with spin–orbit core potentials on heavy atoms. A light degenerate radical has its first-order lowering instead, and a free F, Cl or Br atom has its hydride's shift plus that lowering (an atom's from the DFT code's built-in PBE atom)."}, "check_against_measurements": "This kind of step is unchecked, as the check had no such case. On 16 measured enthalpies of reductive elimination (of H2, CH4, SiH4 or a halogen, mostly from groups 13 and 14), ωB97M-V is off by a mean of 11 kJ/mol (3.7%), and passes the marks that were set beforehand.", "check_of_the_search": "Of 139 random reactions that were searched again, with 2.5 times the effort and other random starts, 0 of 263 species and 2 of 32 saddles came out over 4 kJ/mol lower. The largest fall in a barrier was 41 kJ/mol (13%). The reaction enthalpies moved by a mean of 0.1 kJ/mol (0.04%). That leaves out 1 whose repeat hadn't ended.", "doubts": ["Some of these results are doubtful; see the notes after them."], "products_less_reactants": {"enthalpy_at_298_K_kJ_per_mol": {"ωB97M-V": 97.4, "PBE0-D3(BJ)": 111.6, "r²SCAN-D4": 102.9, "ωB97M(2)": 100.8, "CCSD(T)": 97.1}, "agreement": "The 5 values agree on its sign. They span 15 kJ/mol, or 15% of ωB97M-V's.", "its_parts_kJ_per_mol": {"ωB97M-V electronic energy": 115.1, "spin–orbit shift": 0.1, "PBE0-D3(BJ) zero-point energy": -20.9, "heating to 298 K": 3.1}, "PBE0-D3(BJ)_entropy_at_298_K_J_per_mol_K": 164, "ωB97M-V_Gibbs_energy_at_1_bar_kJ_per_mol": {"298 K": 48, "500 K": 14, "700 K": -21}, "D3(BJ)_dispersion's_part_of_PBE0's_value_kJ_per_mol": 11.5}, "barrier": {"path": "One step, in the reactant's spin, in which a hydrogen moves from the ligand's β carbon to the centre, through a four-membered ring. No other mechanism was searched, and one may be faster.", "search": "It's the lowest found in 24 tries with the learned potential OrbMol-v2, refined in PBE0-D3(BJ). Only the potential's own saddle, which lies close by, was followed downhill to both sides.", "check_against_measurements": "This reaction counts as unchecked, as the check had too few cases like it. A check on 9 measured activation energies (of β-hydride elimination from alkyls of B, Al and Ga, and of the decay of SiH4, Si2H6 and GeH4) missed its marks, as only 5 gave a saddle in PBE0. With ωB97M-V added for such saddles, 9 of the same cases give one, and ωB97M-V is off by a mean of 10 kJ/mol (6.3%), and most on Si2H6, whose saddle lies under its products. Its changes between like molecules are 83% off, and too few are clear for a verdict.", "from_the_separate_reactants_to_the_saddle_without_tunnelling": {"enthalpy_at_298_K_kJ_per_mol": {"ωB97M-V": 255.0, "PBE0-D3(BJ)": 231.9, "r²SCAN-D4": 213.7, "ωB97M(2)": 255.2, "CCSD(T)": 232.9}, "agreement": "The 5 values agree on its sign. They span 41 kJ/mol, or 16% of ωB97M-V's.", "its_parts_kJ_per_mol": {"ωB97M-V electronic energy": 277.9, "spin–orbit shift": -2.4, "PBE0-D3(BJ) zero-point energy": -21.4, "heating to 298 K": 0.9}, "PBE0-D3(BJ)_entropy_at_298_K_J_per_mol_K": 10, "ωB97M-V_Gibbs_energy_at_1_bar_kJ_per_mol": {"298 K": 252, "500 K": 250, "700 K": 248}, "D3(BJ)_dispersion's_part_of_PBE0's_value_kJ_per_mol": 3.8}, "saddle_in_PBE0-D3(BJ)": {"imaginary_wavenumber_cm⁻¹": 672, "breaking": [{"bond": "C–H", "length_Å": 1.311, "order": 0.5}, {"bond": "Te–C", "length_Å": 2.936, "order": 0.55}], "forming": [{"bond": "Te–H", "length_Å": 1.962, "order": 0.47}], "moving_hydrogen's_intrinsic_charge_e": 0.13, "centre's_intrinsic_charge_e": 0.0, "atoms_Å": "Te 0.000 0.000 0.000; C -0.998 2.472 -1.294; C -0.903 2.793 0.056; H -0.601 1.228 -1.407; H -1.995 2.350 -1.710; H -0.270 2.920 -1.966; H -1.738 2.653 0.729; H -0.001 3.222 0.471; C 2.195 -2.215 -0.026; C 0.711 -2.034 0.215; H 2.784 -1.612 0.667; H 2.472 -1.912 -1.037; H 2.490 -3.261 0.104; H 0.107 -2.633 -0.469; H 0.422 -2.328 1.227"}}, "rates": {"method": "Transition-state theory for this one path, with no tunnelling or recrossing. It's capped where the step or its reverse would outrun the collisions of hard spheres 5 Å across. It's the forward rate alone, in the high-pressure limit, so a small molecule at a reactor's pressure can be far slower, and a surface far faster. The rates aren't checked against measurements, and an error of 10 kJ/mol changes one 8-fold at 300 °C. The methods share their entropies, whose error can be tenfold too, and isn't in the spread.", "200 °C": {"log10_of_the_rate_per_s": {"ωB97M-V": -14.6, "PBE0-D3(BJ)": -12.1, "r²SCAN-D4": -10.1, "ωB97M(2)": -14.6, "CCSD(T)": -12.2}, "spread_across_methods_in_powers_of_ten": 4.6, "in_ωB97M-V": {"set_by": "the saddle", "ΔH_kJ_per_mol": 256, "log10_of_the_prefactor_of_exp(−ΔH/RT)_per_s": 13.6}}, "300 °C": {"log10_of_the_rate_per_s": {"ωB97M-V": -9.6, "PBE0-D3(BJ)": -7.5, "r²SCAN-D4": -5.9, "ωB97M(2)": -9.6, "CCSD(T)": -7.6}, "spread_across_methods_in_powers_of_ten": 3.8, "in_ωB97M-V": {"set_by": "the saddle", "ΔH_kJ_per_mol": 256, "log10_of_the_prefactor_of_exp(−ΔH/RT)_per_s": 13.7}}, "400 °C": {"log10_of_the_rate_per_s": {"ωB97M-V": -6.1, "PBE0-D3(BJ)": -4.3, "r²SCAN-D4": -2.9, "ωB97M(2)": -6.1, "CCSD(T)": -4.4}, "spread_across_methods_in_powers_of_ten": 3.2, "in_ωB97M-V": {"set_by": "the saddle", "ΔH_kJ_per_mol": 256, "log10_of_the_prefactor_of_exp(−ΔH/RT)_per_s": 13.8}}}, "species": [{"species": "TeEt2", "name": "diethyltellurium", "formula": "C4H10Te", "spin": "singlet", "starts_relaxed": {"by the learned potential": 32, "by DFT, until clearly higher": 3}, "in_PBE0-D3(BJ)": {"bonds_to_the_centre": [{"ligand": "Et", "count": 2, "distances_Å": {"Te–C": 2.149}, "bond_order": 0.97, "relaxed_force_constant_N_per_m": 206, "ligand's_intrinsic_charge_e": -0.12}], "angles_degrees": {"C–Te–C": [96]}, "centre's_charge_e": {"intrinsic": 0.24, "Bader": 0.38}, "dipole_moment_D": 1.59, "highest_filled_level_eV": -5.64, "orbital_gap_eV": 5.2, "zero_point_energy_kJ_per_mol": 343.7, "entropy_at_298_K_J_per_mol_K": 370, "strongest_harmonic_infrared_bands_[cm⁻¹,km/mol]": [[1223, 36], [1235, 20], [3038, 70], [3107, 48], [3144, 29]], "atoms_Å": "Te 0.000 0.000 0.000; C 0.760 -2.599 1.488; C 0.624 -1.112 1.730; H -0.179 -3.032 1.142; H 1.056 -3.114 2.407; H 1.522 -2.815 0.736; H 1.555 -0.668 2.082; H -0.142 -0.894 2.475; C 3.015 -0.188 -0.665; C 1.666 -0.574 -1.232; H 3.084 0.888 -0.504; H 3.204 -0.679 0.292; H 3.818 -0.484 -1.346; H 1.472 -0.075 -2.183; H 1.588 -1.647 -1.406"}}, {"species": "TeHEt", "name": "ethylhydridotellurium", "formula": "C2H6Te", "spin": "singlet", "starts_relaxed": {"by the learned potential": 24, "by DFT, until clearly higher": 3}, "in_PBE0-D3(BJ)": {"bonds_to_the_centre": [{"ligand": "H", "count": 1, "distances_Å": {"Te–H": 1.659}, "bond_order": 0.99, "relaxed_force_constant_N_per_m": 271, "ligand's_intrinsic_charge_e": -0.03}, {"ligand": "Et", "count": 1, "distances_Å": {"Te–C": 2.153}, "bond_order": 0.98, "relaxed_force_constant_N_per_m": 203, "ligand's_intrinsic_charge_e": -0.09}], "angles_degrees": {"C–Te–H": [93]}, "centre's_charge_e": {"intrinsic": 0.12, "Bader": 0.39}, "dipole_moment_D": 1.43, "highest_filled_level_eV": -6.07, "orbital_gap_eV": 5.31, "zero_point_energy_kJ_per_mol": 188.6, "entropy_at_298_K_J_per_mol_K": 315, "strongest_harmonic_infrared_bands_[cm⁻¹,km/mol]": [[1233, 38], [1484, 15], [2144, 48], [3038, 33], [3112, 19]], "atoms_Å": "Te 0.000 0.000 0.000; H 0.391 -1.450 -0.706; C 2.777 -0.399 1.307; C 2.058 0.527 0.352; H 2.280 -0.436 2.276; H 2.818 -1.418 0.917; H 3.806 -0.061 1.463; H 2.541 0.575 -0.622; H 1.999 1.545 0.741"}}, {"species": "C2H4", "name": "ethylene", "formula": "C2H4", "smiles": "C=C", "spin": "singlet"}], "notes_on_the_results": {"doubts": ["In ωB97M-V, the saddle is a mixture of spins (⟨S²⟩ is 0.11, against 0.00 for a pure singlet), and its energy isn't corrected for that.", "The DFT code warned of the saddle in r²SCAN-D4 (changed spin), so that method's value is less sure."]}, "run_times": ["search over shapes, conformers and spins, with the learned potential OrbMol-v2, 3 runs (6 to 15 atoms): 14 to 66 s each on 4 vCPUs (AMD EPYC).", "PBE0-D3(BJ) relaxations and vibrations, in the DFT code (15 atoms): 143 s on 8 vCPUs (AMD EPYC).", "single points in four functionals, with PBE0's charges and bond orders, in the DFT code, 2 runs (15 atoms): 73 to 195 s each on 8 vCPUs (AMD EPYC).", "PBE0-D3(BJ) relaxations and vibrations, in the DFT code, 2 runs (6 to 9 atoms): 10 to 159 s each on 4 vCPUs (AMD EPYC).", "single points in four functionals, with PBE0's charges and bond orders, in the DFT code, 2 runs (6 to 9 atoms): 17 to 76 s each on 4 vCPUs (AMD EPYC).", "PBE0 single points without and with spin–orbit coupling, in the DFT code, 4 runs (6 to 15 atoms): 3 to 29 s each on 4 vCPUs (AMD EPYC).", "CCSD(T) in a triple-zeta basis, and MP2 in a quadruple-zeta one, in the DFT code, 2 runs (15 atoms): 90 to 103 s each on 16 vCPUs (AMD EPYC).", "CCSD(T) in a triple-zeta basis, and MP2 in a quadruple-zeta one, in the DFT code (9 atoms): 31 s on 8 vCPUs (AMD EPYC).", "CCSD(T) in a triple-zeta basis, and MP2 in a quadruple-zeta one, in the DFT code (6 atoms): 5 s on 4 vCPUs (AMD EPYC).", "search for the saddle point, with the learned potential OrbMol-v2 (15 atoms): 165 s on 4 vCPUs (AMD EPYC).", "PBE0-D3(BJ) saddle search and vibrations, in the DFT code (15 atoms): 97 s on 8 vCPUs (AMD EPYC)."]}